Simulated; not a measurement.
{"material": "amorphous Si₈₉B₆Al₅ oxynitride with 45% N", "nominal_atomic_percent": {"Al": 1.93, "B": 2.32, "N": 27.61, "O": 33.75, "Si": 34.39}, "how_its_cells_were_made": "The learned potential PET-MAD-S 1.6 cooled 6 melts of about 100 atoms (starting temperature 4200 to 4500 K) at 110 to 120 K/ps, with its pressure corrected to DFT's, to 45% of their starting temperature, and then to 300 K in a few ps. VASP, in r²SCAN+rVV10 without spin, then relaxed each glass's atoms and volume at 0 K. Springs kept the hot anions from pairing. So fast a quench leaves more disorder than a real glass has, and the composition may really crystallise or unmix.", "cell": "Number 5 of 5. One cell's values scatter about the glass's.", "atoms_in_the_cell": {"Al": 2, "B": 3, "N": 27, "O": 33, "Si": 33}, "structure": {"method": "A learned potential's quench, last relaxed in r²SCAN+rVV10 by our DFT code.", "cubic_cell_side_angstrom": 10.616, "positions_angstrom": {"Al": [[9.06, 2.31, 10.12], [6.14, 1.93, 8.35]], "B": [[7.05, 8.93, 10.19], [0.75, 8.57, 0.44], [8.98, 6.04, 3.09]], "N": [[1.64, 7.81, 4.13], [6.23, 5.03, 0.21], [0.33, 8.81, 9.67], [0.64, 1.44, 7.54], [9.27, 0.63, 9.48], [7.18, 7.87, 6.63], [6.04, 5.11, 5.67], [2.78, 2.57, 9.12], [9.99, 5.51, 6.53], [0.01, 8.03, 1.53], [6.4, 0.28, 2.89], [2.56, 10.53, 8.74], [10.27, 6.23, 3.54], [4.25, 9.12, 2.26], [8.43, 8.66, 10.46], [3.53, 5.44, 4.27], [6.04, 1.54, 6.57], [4.36, 7.15, 0.07], [8.33, 6.42, 1.88], [5.17, 7.01, 7.87], [4.31, 0.0, 4.76], [9.27, 9.72, 7.58], [7.93, 10.39, 5.23], [9.8, 8.14, 5.46], [2.15, 8.93, 0.47], [1.94, 9.69, 6.14], [3.62, 5.25, 9.42]], "O": [[1.46, 4.24, 7.89], [8.4, 9.05, 2.68], [8.28, 5.71, 4.38], [6.24, 8.94, 0.64], [8.65, 1.76, 6.96], [1.27, 4.06, 5.34], [2.01, 3.66, 2.85], [5.07, 1.01, 9.3], [4.52, 2.9, 4.79], [2.03, 6.31, 6.35], [4.0, 4.66, 1.58], [4.73, 9.55, 7.09], [3.96, 7.9, 5.31], [1.25, 1.71, 4.38], [0.26, 1.29, 1.96], [6.56, 9.23, 8.94], [3.41, 0.66, 0.58], [10.08, 3.37, 3.38], [7.23, 5.33, 8.16], [5.74, 6.81, 2.21], [8.79, 1.11, 3.24], [7.5, 2.9, 9.29], [3.76, 4.27, 6.84], [3.26, 1.4, 6.62], [7.62, 2.91, 4.89], [5.32, 3.55, 8.66], [2.28, 10.55, 2.76], [0.13, 10.06, 4.06], [6.71, 4.48, 2.95], [2.02, 6.2, 2.1], [10.51, 3.09, 9.59], [8.75, 2.78, 1.13], [2.69, 7.84, 8.59]], "Si": [[4.43, 4.43, 5.39], [8.88, 8.09, 1.45], [7.56, 1.47, 5.78], [5.89, 8.55, 7.62], [8.51, 9.02, 6.21], [3.62, 3.9, 8.42], [6.8, 5.62, 1.77], [2.99, 9.98, 1.45], [0.72, 8.93, 5.07], [3.68, 9.41, 5.83], [4.58, 1.49, 5.67], [9.65, 0.79, 7.8], [1.1, 2.79, 8.6], [0.96, 3.25, 4.02], [2.01, 0.48, 7.19], [9.73, 6.43, 5.23], [9.44, 9.53, 9.33], [0.94, 0.59, 3.26], [0.95, 5.07, 6.57], [9.55, 2.2, 2.37], [5.11, 8.02, 1.29], [2.78, 6.83, 5.0], [3.92, 6.89, 9.02], [3.51, 1.06, 9.62], [6.66, 4.34, 9.32], [7.15, 4.42, 4.53], [7.87, 10.42, 3.46], [1.99, 9.09, 9.36], [6.47, 6.24, 7.0], [0.86, 7.13, 2.75], [2.91, 4.98, 2.72], [4.49, 5.44, 0.26], [5.05, 10.19, 3.31]]}}, "density": {"method": "The volume that VASP's r²SCAN+rVV10 gave after the learned potential's quench.", "known_error": "It was 4% from the measured density (root mean square) in 45 oxide glasses and dense films.", "g_per_cm3": 2.66}, "thermal_conductivity": {"method": "Calculated by the harmonic theory of Allen and Feldman, in r²SCAN+rVV10 without spin, by our plane-wave PAW DFT code. That relaxed the cell's atoms again at its volume, to 0.003 eV/Å, and found its force constants by perturbation theory, at 500 eV and Γ. They were interpolated to 4×4×4 wavevectors, with the long-ranged forces of the Born charges. A mode's diffusivity sums its couplings to the others by the heat flux, and we gave that sum's delta function a Gaussian's standard deviation of 1.7 meV, which is four spacings of the lower half of the modes. The modes have Bose–Einstein statistics, and the structure is frozen at every temperature. Anharmonicity, the long free paths of sound waves, any electrons' heat and a film's interfaces are left out.", "known_error": "It usually reads low, and it failed its check on films. For about 55 bulk oxide glasses at room temperature, it gave a median 0.8 of the measured value, and 0.65 to 1.1 for eight in ten. About a quarter of those were measured as diffusivities, which we multiplied by our own heat capacities. For 19 oxide and nitride films the median was 0.8 too, but that range was 0.5 to 1.6, and it predicted the changes between one laboratory's films no better than assuming none. In–Zn and In–Ga–Zn oxides read 0.45 to 0.75, and no oxide of Hf or Zr could be checked. Other temperatures are nearly unchecked, and the cold values can be much lower still, as Si₃N₄'s was at 100 K.", "at_300_k_w_per_m_k": 1.08, "along_x_y_and_z_at_300_k_w_per_m_k": [1.08, 1.09, 1.08], "by_temperature_w_per_m_k": {"100 K": 0.436, "150 K": 0.672, "200 K": 0.849, "250 K": 0.982, "300 K": 1.08, "400 K": 1.22, "500 K": 1.31, "600 K": 1.36}}, "dielectric_response": {"method": "Perturbation theory in r²SCAN+rVV10 by our DFT code, on a shifted 2×2×2 mesh, with the ions' part from the harmonic modes at Γ. One soft mode can dominate that part in a cell.", "known_error": "These weren't themselves checked against measurements. In 356 oxide cells both constants were a median 2% above those of a method in VASP, whose static constant erred by about 25% against measured oxides. That one was 1.6 to 1.8 times too high for five of nine films with much La or Zr, and only 0.4 to 0.6 of the four highest measured constants, those of Nb₂O₅, SrTa₂O₆, LaLuO₃ and a bismuth borate.", "electronic_dielectric_constant": 2.98, "static_dielectric_constant": 6.06, "mean_born_charges_e": {"Al": 2.79, "B": 2.0, "N": -2.13, "O": -1.82, "Si": 3.21}}, "notes_on_the_results": {"remarks": ["One melt gave no relaxation. The relaxation stalled."]}, "run_times": ["r²SCAN+rVV10 relaxation, perturbation theory with a field and Allen–Feldman sums in our DFT code (98 atoms): 373 s on 16 vCPUs (AMD EPYC)."]}